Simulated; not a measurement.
{"formula": "RbCaBiCl6", "space_group": "P-31c", "property": "refractive index and optical absorption", "method": {"name": "r²SCAN+rVV10 by independent particles, moved to HSE06's gap, without excitons, local fields, phonons or spin–orbit coupling", "program": "dft", "known_error": "In our tests on 54 crystals with direct gaps over 1.2 eV, it missed the refractive index measured below the gap by 3% on average, while Abbe numbers were about a quarter too high, and absorption near the edge was often only half the measured."}, "notes": ["The onsets share the error of HSE06's gap. In our tests on 56 compounds of Tl, Pb or Bi, HSE06 without spin–orbit coupling missed the measured gap by 0.5 eV on average, and was usually too wide.", "Coordinates of k are in the reciprocal axes of the conventional cell.", "The remaining notes are on the crystal's structure and ground state.", "Without spin–orbit coupling, the gap in r²SCAN+rVV10 of a compound of Pb, Bi or Po can be far wider than the real one, as it is in PbTe and Bi₂Te₃.", "With spin–orbit coupling a gap in r²SCAN+rVV10 is usually too narrow, so it needn't be nearer the real one than the gap without."], "caution": "Some of these results are doubtful; see the notes after them.", "values": {"refractive_index_at_long_wavelengths": 1.77, "electronic_permittivity": 3.12, "refractive_index_at_589_nm": 1.81, "refractive_index_at_589_nm_by_polarisation": {"across c": 1.82, "along c": 1.79}, "birefringence_at_long_wavelengths": 0.022, "birefringence_at_589_nm": 0.024, "abbe_number": 25, "onset_of_direct_absorption_at_1_per_μm_eV": 5.33, "onset_above_band_gap_eV": 0.08, "onset_of_direct_absorption_at_10_per_μm_eV": 5.33, "direct_absorption_at_589_nm_per_μm": 0, "efficiency_of_an_ideal_solar_cell_0.5_μm_thick_by_direct_absorption_percent": 0.0}, "structure": {"cell": {"a": 7.126, "c": 13.557}, "sites": [["Rb", "2b", 0, 0, 0], ["Ca", "2c", "1/3", "2/3", 0.25], ["Bi", "2d", "2/3", "1/3", 0.25], ["Cl", "12i", 0.0012, 0.3752, 0.6358]], "relaxed_in": "r²SCAN+rVV10", "starting_structure": "a calculated one from the Alexandria database"}, "ground_state": {"method": "r²SCAN+rVV10", "program": "dft", "energy_above_hull_meV_per_atom": 26, "magnetic_order": "none"}, "notes_on_the_results": {"notes": ["Every transition is moved up by 0.58 eV, which makes the least direct gap 5.33 eV, as in HSE06. The band gap in HSE06 is 5.24 eV, and without phonons nothing is absorbed between the two.", "The transition across r²SCAN+rVV10's least direct gap, at a point near k = (0.33, 0.28, 0.33), is allowed: its Kane energy 2|p|²/m is 1.76 eV, as a mean over polarisations (2.6 across c and 0.03 along c). Several states lie at each end, and the Kane energy is summed over those at one end.", "The polarisations' onsets lie close together: their spread, from where one reaches 1 per μm to where all do, is 0.01 eV.", "Up to 12 eV, the mean ε₂, smoothed by 0.1 eV, has 5 peaks, of which the lowest in energy and the most prominent are 7.7 at 5.5 eV, 6.7 at 6.9 eV, 2.8 at 8.4 eV and 3.0 at 10.2 eV.", "Spin–orbit coupling, which is left out, narrows the least direct gap by 1.33 eV, and may move the onsets by as much."]}, "run_times": {"this_property": ["HSE06 single point with band energies (18 atoms, 12 k-points, bands at 4 k-points): 52 s on 16 vCPUs (Intel Xeon).", "r²SCAN+rVV10 single point with independent-particle optics (18 atoms, 32 k-points, 189 bands, k·p interpolation between the k-points): 2.0 min on 4 vCPUs (Intel Xeon).", "r²SCAN+rVV10 single point with independent-particle optics (18 atoms, 32 k-points, 1 k-point for the optics, 66 empty bands): 69 s on 4 vCPUs (Intel Xeon).", "Together these used 27 vCPU-minutes."]}}